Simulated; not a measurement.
{"material": "amorphous Ta₀.₉Er₀.₁O₂.₄ on GaN", "family": "amorphous insulators on GaN and silicon carbide", "design": {"channel": "GaN", "host": "Ta", "guest": "Er", "share": 0.1, "nitrogen": 0}, "what": "one periodic stack of amorphous Ta₀.₉Er₀.₁O₂.₄ and GaN(0001), with two interfaces", "formula": "Er3Ga120Ta27H18N120O81", "method": "Quenched from the melt with the learned potential PET-MAD, and partly relaxed in r²SCAN (our DFT code) with the channel's inner planes held. The barriers use this stack's line-up, HSE06 edges for the channel, and dielectric-dependent PBE0 edges for the vibrating glass. The channel is two mirrored halves, whose backs are capped with hydrogen and face each other across a gap.", "check_against_measurements": {"summary": "Barriers for holes were compared with 18 photoemission values from three groups, mostly of simple oxides on GaN. A change of insulator within one group's values was 0.63 eV off, against 1.03 eV for predicting no change, but among the metal oxides alone it was hardly better than predicting no change. Barriers for electrons failed the same check (1.6 eV off, no better than no change), and oxynitrides, the interface's own dipole and the other properties are unchecked.", "properties": {"barrier for holes": {"bar": "missed, with an error in a change of 0.63 eV, where 0.5 was allowed and predicting no change gives 1.03", "least_change_taken_as_resolved": "0.65 eV"}}, "failed": {"barrier for electrons": "an error in a change of 1.63 eV, against a bar of 0.50 and 1.60 for predicting no change"}}, "known_limit": "Against 12 measured cases on GaN and SiC, ten of this method's conduction edges were within about 0.8 eV, as often high as low. MgO's was about 3 eV too low, and that of an oxide of Al and Ti 1.5 eV too high. So a change in the barrier for electrons between insulators was no better than predicting none. Where our DFT code holds a lanthanide's 4f shell in the core, it uses pslibrary's PAW files with an added f projector. That projector was set by agreement with VASP, so a repeat in VASP isn't wholly independent.", "caveats": ["The learned potential treated Er as Y. DFT has Er with its 4f shell in the core, so the edges leave out any 4f levels.", "By our own rule, a cell is partly crystallised if its cations' strongest Bragg peak is over half a perfect crystal's. Glassy ones have 0.15 to 0.4 of it, and some lie between.", "The hybrid's gaps of these glasses can miss those of real films by about 2 eV either way. Silica's is 9.9 eV against a measured 8.9 (Afanas'ev and Stesmans, 2000), and MgO's barriers on GaN are 2.3 eV for holes and 0.1 for electrons, against a measured 1.2 and 2.8 (Supardan and colleagues, 2019)."], "against_photoemission": "This very pair wasn't compared. In the check's Ta₂O₅ on GaN, the insulator's conduction edge over the channel's valence edge is 0.78 eV above one group's measured value, and the barrier for holes is 0.44 eV above one group's measured value. This design may miss by another amount.", "quench_ps": 13.8, "partly_crystallised": false, "strongest_bragg_peak_of_the_cations": 0.43, "barriers_ev": {"electrons": 1.445, "holes": 1.023}, "r2scan_gap_at_one_k_point_ev": 2.159, "largest_force_left_ev_angstrom": 0.291, "structure_from_learned_potential": {"lattice_angstrom": [[9.567, 5.524, 0.0], [-9.567, 5.524, 0.0], [0.0, 0.0, 46.445]], "sites_fractional": [["Ga", 0.996, 0.4952, 0.6042], ["Ga", 0.1592, 0.8287, 0.6008], ["Ga", 0.9978, 0.9968, 0.6049], ["Ga", 0.1612, 0.3311, 0.6053], ["Ga", 0.3241, 0.6633, 0.6064], ["Ga", 0.3295, 0.1653, 0.6016], ["Ga", 0.4957, 0.5005, 0.6028], ["Ga", 0.6671, 0.831, 0.6045], ["Ga", 0.4916, 0.9952, 0.6029], ["Ga", 0.6657, 0.3281, 0.6056], ["Ga", 0.8292, 0.6599, 0.6041], ["Ga", 0.8303, 0.1625, 0.6051], ["N", 0.1617, 0.6616, 0.5893], ["N", 0.3287, 0.9973, 0.589], ["N", 0.1615, 0.1657, 0.59], ["N", 0.3274, 0.4992, 0.5909], ["N", 0.4964, 0.828, 0.5923], ["N", 0.5008, 0.3338, 0.5912], ["N", 0.6656, 0.6658, 0.5897], ["N", 0.831, 0.9972, 0.5908], ["N", 0.6623, 0.1605, 0.5905], ["N", 0.8292, 0.4945, 0.5907], ["N", 0.9912, 0.8289, 0.5898], ["N", 0.9939, 0.3268, 0.5902], ["Ga", 0.1662, 0.6651, 0.5479], ["Ga", 0.3331, 0.9998, 0.5474], ["Ga", 0.1652, 0.1669, 0.5483], ["Ga", 0.3318, 0.5, 0.5487], ["Ga", 0.4994, 0.8318, 0.549], ["Ga", 0.5012, 0.3339, 0.5485], ["Ga", 0.6672, 0.6671, 0.5481], ["Ga", 0.8333, 0.0, 0.5487], ["Ga", 0.6669, 0.1663, 0.5485], ["Ga", 0.833, 0.4992, 0.5486], ["Ga", 0.9981, 0.833, 0.548], ["Ga", 0.9992, 0.3321, 0.5485], ["N", 0.0, 0.5, 0.5344], ["N", 0.1667, 0.8333, 0.5344], ["N", 0.0, 0.0, 0.5344], ["N", 0.1667, 0.3333, 0.5344], ["N", 0.3333, 0.6667, 0.5344], ["N", 0.3333, 0.1667, 0.5344], ["N", 0.5, 0.5, 0.5344], ["N", 0.6667, 0.8333, 0.5344], ["N", 0.5, 0.0, 0.5344], ["N", 0.6667, 0.3333, 0.5344], ["N", 0.8333, 0.6667, 0.5344], ["N", 0.8333, 0.1667, 0.5344], ["Ga", 0.0, 0.5, 0.4923], ["Ga", 0.1667, 0.8333, 0.4923], ["Ga", 0.0, 0.0, 0.4923], ["Ga", 0.1667, 0.3333, 0.4923], ["Ga", 0.3333, 0.6667, 0.4923], ["Ga", 0.3333, 0.1667, 0.4923], ["Ga", 0.5, 0.5, 0.4923], ["Ga", 0.6667, 0.8333, 0.4923], ["Ga", 0.5, 0.0, 0.4923], ["Ga", 0.6667, 0.3333, 0.4923], ["Ga", 0.8333, 0.6667, 0.4923], ["Ga", 0.8333, 0.1667, 0.4923], ["N", 0.1667, 0.6667, 0.4785], ["N", 0.3333, 1.0, 0.4785], ["N", 0.1667, 0.1667, 0.4785], ["N", 0.3333, 0.5, 0.4785], ["N", 0.5, 0.8333, 0.4785], ["N", 0.5, 0.3333, 0.4785], ["N", 0.6667, 0.6667, 0.4785], ["N", 0.8333, 1.0, 0.4785], ["N", 0.6667, 0.1667, 0.4785], ["N", 0.8333, 0.5, 0.4785], ["N", 0.0, 0.8333, 0.4785], ["N", 1.0, 0.3333, 0.4785], ["Ga", 0.1667, 0.6667, 0.4363], ["Ga", 0.3333, 1.0, 0.4363], ["Ga", 0.1667, 0.1667, 0.4363], ["Ga", 0.3333, 0.5, 0.4363], ["Ga", 0.5, 0.8333, 0.4363], ["Ga", 0.5, 0.3333, 0.4363], ["Ga", 0.6667, 0.6667, 0.4363], ["Ga", 0.8333, 1.0, 0.4363], ["Ga", 0.6667, 0.1667, 0.4363], ["Ga", 0.8333, 0.5, 0.4363], ["Ga", 0.0, 0.8333, 0.4363], ["Ga", 1.0, 0.3333, 0.4363], ["N", 0.0, 0.5, 0.4226], ["N", 0.1667, 0.8333, 0.4226], ["N", 0.0, 0.0, 0.4226], ["N", 0.1667, 0.3333, 0.4226], ["N", 0.3333, 0.6667, 0.4226], ["N", 0.3333, 0.1667, 0.4226], ["N", 0.5, 0.5, 0.4226], ["N", 0.6667, 0.8333, 0.4226], ["N", 0.5, 0.0, 0.4226], ["N", 0.6667, 0.3333, 0.4226], ["N", 0.8333, 0.6667, 0.4226], ["N", 0.8333, 0.1667, 0.4226], ["Ga", 0.0, 0.5, 0.3804], ["Ga", 0.1667, 0.8333, 0.3804], ["Ga", 0.0, 0.0, 0.3804], ["Ga", 0.1667, 0.3333, 0.3804], ["Ga", 0.3333, 0.6667, 0.3804], ["Ga", 0.3333, 0.1667, 0.3804], ["Ga", 0.5, 0.5, 0.3804], ["Ga", 0.6667, 0.8333, 0.3804], ["Ga", 0.5, 0.0, 0.3804], ["Ga", 0.6667, 0.3333, 0.3804], ["Ga", 0.8333, 0.6667, 0.3804], ["Ga", 0.8333, 0.1667, 0.3804], ["N", 0.1667, 0.6667, 0.3666], ["N", 0.3333, 1.0, 0.3666], ["N", 0.1667, 0.1667, 0.3666], ["N", 0.3333, 0.5, 0.3666], ["N", 0.5, 0.8333, 0.3666], ["N", 0.5, 0.3333, 0.3666], ["N", 0.6667, 0.6667, 0.3666], ["N", 0.8333, 1.0, 0.3666], ["N", 0.6667, 0.1667, 0.3666], ["N", 0.8333, 0.5, 0.3666], ["N", 0.0, 0.8333, 0.3666], ["N", 1.0, 0.3333, 0.3666], ["H", 0.3333, 1.0, 0.3447], ["H", 0.1667, 0.1667, 0.3447], ["H", 0.3333, 0.5, 0.3447], ["H", 0.5, 0.8333, 0.3447], ["H", 0.6667, 0.6667, 0.3447], ["H", 0.6667, 0.1667, 0.3447], ["H", 0.8333, 0.5, 0.3447], ["H", 0.0, 0.8333, 0.3447], ["H", 1.0, 0.3333, 0.3447], ["Ga", 0.002, 0.4999, 0.0004], ["Ga", 0.1666, 0.8344, 0.999], ["Ga", 0.0017, 0.9978, 0.0023], ["Ga", 0.1672, 0.3372, 0.0015], ["Ga", 0.3414, 0.6759, 0.9974], ["Ga", 0.3352, 0.1694, 0.9997], ["Ga", 0.5038, 0.5028, 0.0005], ["Ga", 0.6715, 0.838, 0.0007], ["Ga", 0.5048, 0.0061, 0.0033], ["Ga", 0.6705, 0.3366, 0.0011], ["Ga", 0.8379, 0.6658, 0.9979], ["Ga", 0.8368, 0.1668, 0.0016], ["N", 0.1717, 0.6688, 0.012], ["N", 0.3333, 0.0021, 0.0132], ["N", 0.168, 0.1693, 0.0138], ["N", 0.3362, 0.5065, 0.0129], ["N", 0.504, 0.8366, 0.0145], ["N", 0.5015, 0.3348, 0.0141], ["N", 0.6717, 0.6694, 0.0124], ["N", 0.8359, 0.0007, 0.0152], ["N", 0.6729, 0.1719, 0.0149], ["N", 0.8381, 0.5031, 0.0143], ["N", 0.0007, 0.8301, 0.0145], ["N", 0.0023, 0.3349, 0.0149], ["Ga", 0.1679, 0.6671, 0.055], ["Ga", 0.3323, 0.0001, 0.0558], ["Ga", 0.1669, 0.167, 0.056], ["Ga", 0.334, 0.5018, 0.0555], ["Ga", 0.5002, 0.8327, 0.0561], ["Ga", 0.5001, 0.3334, 0.0559], ["Ga", 0.6683, 0.6672, 0.0553], ["Ga", 0.8334, 1.0, 0.0566], ["Ga", 0.6682, 0.1681, 0.0566], ["Ga", 0.8343, 0.5011, 0.0559], ["Ga", 0.9997, 0.8318, 0.0559], ["Ga", 0.0003, 0.3337, 0.0564], ["N", 0.0, 0.5, 0.0697], ["N", 0.1667, 0.8333, 0.0697], ["N", 0.0, 0.0, 0.0697], ["N", 0.1667, 0.3333, 0.0697], ["N", 0.3333, 0.6667, 0.0697], ["N", 0.3333, 0.1667, 0.0697], ["N", 0.5, 0.5, 0.0697], ["N", 0.6667, 0.8333, 0.0697], ["N", 0.5, 0.0, 0.0697], ["N", 0.6667, 0.3333, 0.0697], ["N", 0.8333, 0.6667, 0.0697], ["N", 0.8333, 0.1667, 0.0697], ["Ga", 0.0, 0.5, 0.1118], ["Ga", 0.1667, 0.8333, 0.1118], ["Ga", 0.0, 0.0, 0.1118], ["Ga", 0.1667, 0.3333, 0.1118], ["Ga", 0.3333, 0.6667, 0.1118], ["Ga", 0.3333, 0.1667, 0.1118], ["Ga", 0.5, 0.5, 0.1118], ["Ga", 0.6667, 0.8333, 0.1118], ["Ga", 0.5, 0.0, 0.1118], ["Ga", 0.6667, 0.3333, 0.1118], ["Ga", 0.8333, 0.6667, 0.1118], ["Ga", 0.8333, 0.1667, 0.1118], ["N", 0.1667, 0.6667, 0.1256], ["N", 0.3333, 1.0, 0.1256], ["N", 0.1667, 0.1667, 0.1256], ["N", 0.3333, 0.5, 0.1256], ["N", 0.5, 0.8333, 0.1256], ["N", 0.5, 0.3333, 0.1256], ["N", 0.6667, 0.6667, 0.1256], ["N", 0.8333, 1.0, 0.1256], ["N", 0.6667, 0.1667, 0.1256], ["N", 0.8333, 0.5, 0.1256], ["N", 0.0, 0.8333, 0.1256], ["N", 1.0, 0.3333, 0.1256], ["Ga", 0.1667, 0.6667, 0.1678], ["Ga", 0.3333, 1.0, 0.1678], ["Ga", 0.1667, 0.1667, 0.1678], ["Ga", 0.3333, 0.5, 0.1678], ["Ga", 0.5, 0.8333, 0.1678], ["Ga", 0.5, 0.3333, 0.1678], ["Ga", 0.6667, 0.6667, 0.1678], ["Ga", 0.8333, 1.0, 0.1678], ["Ga", 0.6667, 0.1667, 0.1678], ["Ga", 0.8333, 0.5, 0.1678], ["Ga", 0.0, 0.8333, 0.1678], ["Ga", 1.0, 0.3333, 0.1678], ["N", 0.0, 0.5, 0.1815], ["N", 0.1667, 0.8333, 0.1815], ["N", 0.0, 0.0, 0.1815], ["N", 0.1667, 0.3333, 0.1815], ["N", 0.3333, 0.6667, 0.1815], ["N", 0.3333, 0.1667, 0.1815], ["N", 0.5, 0.5, 0.1815], ["N", 0.6667, 0.8333, 0.1815], ["N", 0.5, 0.0, 0.1815], ["N", 0.6667, 0.3333, 0.1815], ["N", 0.8333, 0.6667, 0.1815], ["N", 0.8333, 0.1667, 0.1815], ["Ga", 0.0, 0.5, 0.2237], ["Ga", 0.1667, 0.8333, 0.2237], ["Ga", 0.0, 0.0, 0.2237], ["Ga", 0.1667, 0.3333, 0.2237], ["Ga", 0.3333, 0.6667, 0.2237], ["Ga", 0.3333, 0.1667, 0.2237], ["Ga", 0.5, 0.5, 0.2237], ["Ga", 0.6667, 0.8333, 0.2237], ["Ga", 0.5, 0.0, 0.2237], ["Ga", 0.6667, 0.3333, 0.2237], ["Ga", 0.8333, 0.6667, 0.2237], ["Ga", 0.8333, 0.1667, 0.2237], ["N", 0.1667, 0.6667, 0.2375], ["N", 0.3333, 1.0, 0.2375], ["N", 0.1667, 0.1667, 0.2375], ["N", 0.3333, 0.5, 0.2375], ["N", 0.5, 0.8333, 0.2375], ["N", 0.5, 0.3333, 0.2375], ["N", 0.6667, 0.6667, 0.2375], ["N", 0.8333, 1.0, 0.2375], ["N", 0.6667, 0.1667, 0.2375], ["N", 0.8333, 0.5, 0.2375], ["N", 0.0, 0.8333, 0.2375], ["N", 1.0, 0.3333, 0.2375], ["H", 0.3333, 1.0, 0.2594], ["H", 0.1667, 0.1667, 0.2594], ["H", 0.3333, 0.5, 0.2594], ["H", 0.5, 0.8333, 0.2594], ["H", 0.6667, 0.6667, 0.2594], ["H", 0.6667, 0.1667, 0.2594], ["H", 0.8333, 0.5, 0.2594], ["H", 0.0, 0.8333, 0.2594], ["H", 1.0, 0.3333, 0.2594], ["Ta", 0.9164, 0.5748, 0.8238], ["O", 0.5104, 0.5472, 0.6413], ["O", 0.3076, 0.7984, 0.7946], ["O", 0.999, 0.0038, 0.6448], ["O", 0.1448, 0.8936, 0.8996], ["Ta", 0.4527, 0.3242, 0.7828], ["Ta", 0.7949, 0.4674, 0.9322], ["O", 0.9905, 0.4601, 0.9612], ["O", 0.1297, 0.0288, 0.8463], ["O", 0.7987, 0.3578, 0.8143], ["O", 0.998, 0.1554, 0.9196], ["O", 0.0994, 0.3371, 0.8386], ["Ta", 0.6147, 0.2158, 0.8171], ["O", 0.884, 0.8508, 0.9151], ["O", 0.0026, 0.7583, 0.8384], ["O", 0.2503, 0.5161, 0.7914], ["Ta", 0.0148, 0.2087, 0.7259], ["O", 0.2953, 0.2604, 0.6939], ["O", 0.2998, 0.8251, 0.8564], ["O", 0.0151, 0.6242, 0.7888], ["O", 0.5208, 0.7583, 0.8027], ["O", 0.7489, 0.5735, 0.8211], ["O", 0.2068, 0.9596, 0.6856], ["O", 0.6816, 0.8736, 0.9608], ["O", 0.1142, 0.6349, 0.6879], ["Ta", 0.8297, 0.9887, 0.6739], ["O", 0.6228, 0.191, 0.8616], ["O", 0.4834, 0.495, 0.9607], ["O", 0.1731, 0.3536, 0.9596], ["O", 0.0875, 0.8951, 0.7887], ["O", 0.3086, 0.1599, 0.6404], ["Ta", 0.0171, 0.7947, 0.9303], ["Ta", 0.6199, 0.6522, 0.8201], ["Ta", 0.6657, 0.6483, 0.664], ["O", 0.8462, 0.1659, 0.8703], ["Ta", 0.647, 0.0521, 0.8799], ["O", 0.2876, 0.5066, 0.6922], ["Ta", 0.9881, 0.3207, 0.9363], ["O", 0.8194, 0.8139, 0.6915], ["O", 0.4823, 0.9618, 0.9065], ["Er", 0.5047, 0.3615, 0.8724], ["O", 0.5304, 0.5196, 0.7902], ["Er", 0.1113, 0.2875, 0.792], ["O", 0.9797, 0.9608, 0.9637], ["O", 0.4433, 0.3491, 0.7433], ["Er", 0.7473, 0.9936, 0.7765], ["O", 0.5474, 0.2167, 0.7786], ["O", 0.8721, 0.1609, 0.9626], ["Ta", 0.4555, 0.9892, 0.7272], ["Ta", 0.6245, 0.1209, 0.6649], ["Ta", 0.1859, 0.1031, 0.6705], ["O", 0.5328, 0.0285, 0.964], ["Ta", 0.8673, 0.9865, 0.9358], ["O", 0.5697, 0.5415, 0.6972], ["Ta", 0.3849, 0.4413, 0.7149], ["O", 0.3713, 0.1329, 0.88], ["O", 0.9963, 0.4709, 0.6426], ["O", 0.0608, 0.0515, 0.7389], ["O", 0.4707, 0.9913, 0.6439], ["Ta", 0.998, 0.3505, 0.867], ["O", 0.5202, 0.3189, 0.8257], ["Ta", 0.3641, 0.6669, 0.7711], ["O", 0.3259, 0.1935, 0.9602], ["Ta", 0.9923, 0.9253, 0.8184], ["O", 0.8006, 0.1248, 0.6454], ["Ta", 0.1184, 0.4627, 0.6699], ["O", 0.5759, 0.9046, 0.8555], ["O", 0.2716, 0.2327, 0.794], ["O", 0.8318, 0.0101, 0.7203], ["O", 0.5323, 0.5668, 0.8527], ["O", 0.7018, 0.8283, 0.6457], ["O", 0.9686, 0.6228, 0.9147], ["O", 0.6818, 0.358, 0.9624], ["O", 0.1883, 0.3346, 0.7413], ["O", 0.6646, 0.9879, 0.6848], ["O", 0.2997, 0.9603, 0.7482], ["O", 0.5473, 0.9286, 0.751], ["O", 0.3877, 0.733, 0.9582], ["O", 0.8349, 0.3214, 0.9174], ["O", 0.0215, 0.1211, 0.6871], ["O", 0.62, 0.0438, 0.8083], ["O", 0.5615, 0.1487, 0.7019], ["O", 0.2888, 0.6753, 0.6458], ["Ta", 0.3327, 0.3478, 0.9429], ["O", 0.793, 0.8234, 0.8267], ["O", 0.9196, 0.2041, 0.7603], ["Ta", 0.2362, 0.7912, 0.669], ["O", 0.9652, 0.4953, 0.8563], ["O", 0.1381, 0.8157, 0.6393], ["O", 0.7964, 0.8278, 0.7631], ["O", 0.666, 0.2827, 0.6443], ["O", 0.9981, 0.3336, 0.6988], ["Ta", 0.1386, 0.7827, 0.7633], ["Ta", 0.4311, 0.8862, 0.8254], ["O", 0.1576, 0.3502, 0.6446], ["O", 0.7914, 0.6194, 0.644], ["O", 0.9568, 0.0631, 0.8033], ["Ta", 0.247, 0.9693, 0.8649], ["O", 0.6694, 0.4506, 0.9054], ["O", 0.7073, 0.9793, 0.9141], ["O", 0.3574, 0.3597, 0.9046], ["O", 0.8504, 0.6464, 0.958], ["O", 0.0045, 0.7694, 0.7361], ["O", 0.4314, 0.5981, 0.7423], ["Ta", 0.9094, 0.8778, 0.7315], ["O", 0.4001, 0.0386, 0.8274], ["Ta", 0.5279, 0.8962, 0.9405], ["O", 0.3848, 0.8589, 0.6988], ["O", 0.2265, 0.6845, 0.7479], ["O", 0.1, 0.4094, 0.9019], ["O", 0.1457, 0.8306, 0.9598]]}, "structure_after_r2scan": {"lattice_angstrom": [[9.567, 5.524, 0.0], [-9.567, 5.524, 0.0], [0.0, 0.0, 46.445]], "sites_fractional": [["Ga", 0.9976, 0.4963, 0.604], ["Ga", 0.1606, 0.8292, 0.6014], ["Ga", 0.9994, 0.9982, 0.6047], ["Ga", 0.1621, 0.3327, 0.6056], ["Ga", 0.3271, 0.6655, 0.6061], ["Ga", 0.3303, 0.1662, 0.6019], ["Ga", 0.4964, 0.5011, 0.6028], ["Ga", 0.6687, 0.8314, 0.6038], ["Ga", 0.4928, 0.9965, 0.6032], ["Ga", 0.667, 0.3285, 0.6056], ["Ga", 0.829, 0.6592, 0.6041], ["Ga", 0.8317, 0.1638, 0.6046], ["N", 0.1634, 0.6629, 0.5895], ["N", 0.3296, 0.9983, 0.5892], ["N", 0.1628, 0.1672, 0.5901], ["N", 0.3282, 0.5001, 0.5909], ["N", 0.4986, 0.8301, 0.592], ["N", 0.5019, 0.3344, 0.5912], ["N", 0.6664, 0.6658, 0.5894], ["N", 0.8327, 0.9984, 0.5905], ["N", 0.6633, 0.1609, 0.5903], ["N", 0.8303, 0.4948, 0.5906], ["N", 0.9923, 0.8291, 0.5902], ["N", 0.9954, 0.3283, 0.5902], ["Ga", 0.1664, 0.6655, 0.5481], ["Ga", 0.3332, 0.9999, 0.5476], ["Ga", 0.1654, 0.1672, 0.5483], ["Ga", 0.3318, 0.5001, 0.5488], ["Ga", 0.4996, 0.8323, 0.5489], ["Ga", 0.5013, 0.334, 0.5486], ["Ga", 0.6673, 0.667, 0.548], ["Ga", 0.8336, 0.0003, 0.5485], ["Ga", 0.6668, 0.1662, 0.5484], ["Ga", 0.8331, 0.4992, 0.5486], ["Ga", 0.9982, 0.8329, 0.5482], ["Ga", 0.9995, 0.3325, 0.5485], ["N", 0.0, 0.5, 0.5344], ["N", 0.1667, 0.8333, 0.5344], ["N", 0.0, 0.0, 0.5344], ["N", 0.1667, 0.3333, 0.5344], ["N", 0.3333, 0.6667, 0.5344], ["N", 0.3333, 0.1667, 0.5344], ["N", 0.5, 0.5, 0.5344], ["N", 0.6667, 0.8333, 0.5344], ["N", 0.5, 0.0, 0.5344], ["N", 0.6667, 0.3333, 0.5344], ["N", 0.8333, 0.6667, 0.5344], ["N", 0.8333, 0.1667, 0.5344], ["Ga", 0.0, 0.5, 0.4923], ["Ga", 0.1667, 0.8333, 0.4923], ["Ga", 0.0, 0.0, 0.4923], ["Ga", 0.1667, 0.3333, 0.4923], ["Ga", 0.3333, 0.6667, 0.4923], ["Ga", 0.3333, 0.1667, 0.4923], ["Ga", 0.5, 0.5, 0.4923], ["Ga", 0.6667, 0.8333, 0.4923], ["Ga", 0.5, 0.0, 0.4923], ["Ga", 0.6667, 0.3333, 0.4923], ["Ga", 0.8333, 0.6667, 0.4923], ["Ga", 0.8333, 0.1667, 0.4923], ["N", 0.1667, 0.6667, 0.4785], ["N", 0.3333, 1.0, 0.4785], ["N", 0.1667, 0.1667, 0.4785], ["N", 0.3333, 0.5, 0.4785], ["N", 0.5, 0.8333, 0.4785], ["N", 0.5, 0.3333, 0.4785], ["N", 0.6667, 0.6667, 0.4785], ["N", 0.8333, 1.0, 0.4785], ["N", 0.6667, 0.1667, 0.4785], ["N", 0.8333, 0.5, 0.4785], ["N", 0.0, 0.8333, 0.4785], ["N", 1.0, 0.3333, 0.4785], ["Ga", 0.1667, 0.6667, 0.4363], ["Ga", 0.3333, 1.0, 0.4363], ["Ga", 0.1667, 0.1667, 0.4363], ["Ga", 0.3333, 0.5, 0.4363], ["Ga", 0.5, 0.8333, 0.4363], ["Ga", 0.5, 0.3333, 0.4363], ["Ga", 0.6667, 0.6667, 0.4363], ["Ga", 0.8333, 1.0, 0.4363], ["Ga", 0.6667, 0.1667, 0.4363], ["Ga", 0.8333, 0.5, 0.4363], ["Ga", 0.0, 0.8333, 0.4363], ["Ga", 1.0, 0.3333, 0.4363], ["N", 0.0, 0.5, 0.4226], ["N", 0.1667, 0.8333, 0.4226], ["N", 0.0, 0.0, 0.4226], ["N", 0.1667, 0.3333, 0.4226], ["N", 0.3333, 0.6667, 0.4226], ["N", 0.3333, 0.1667, 0.4226], ["N", 0.5, 0.5, 0.4226], ["N", 0.6667, 0.8333, 0.4226], ["N", 0.5, 0.0, 0.4226], ["N", 0.6667, 0.3333, 0.4226], ["N", 0.8333, 0.6667, 0.4226], ["N", 0.8333, 0.1667, 0.4226], ["Ga", 0.0, 0.5, 0.3804], ["Ga", 0.1667, 0.8333, 0.3804], ["Ga", 0.0, 0.0, 0.3804], ["Ga", 0.1667, 0.3333, 0.3804], ["Ga", 0.3333, 0.6667, 0.3804], ["Ga", 0.3333, 0.1667, 0.3804], ["Ga", 0.5, 0.5, 0.3804], ["Ga", 0.6667, 0.8333, 0.3804], ["Ga", 0.5, 0.0, 0.3804], ["Ga", 0.6667, 0.3333, 0.3804], ["Ga", 0.8333, 0.6667, 0.3804], ["Ga", 0.8333, 0.1667, 0.3804], ["N", 0.1667, 0.6667, 0.3666], ["N", 0.3333, 1.0, 0.3666], ["N", 0.1667, 0.1667, 0.3666], ["N", 0.3333, 0.5, 0.3666], ["N", 0.5, 0.8333, 0.3666], ["N", 0.5, 0.3333, 0.3666], ["N", 0.6667, 0.6667, 0.3666], ["N", 0.8333, 1.0, 0.3666], ["N", 0.6667, 0.1667, 0.3666], ["N", 0.8333, 0.5, 0.3666], ["N", 0.0, 0.8333, 0.3666], ["N", 1.0, 0.3333, 0.3666], ["H", 0.3333, 1.0, 0.3447], ["H", 0.1667, 0.1667, 0.3447], ["H", 0.3333, 0.5, 0.3447], ["H", 0.5, 0.8333, 0.3447], ["H", 0.6667, 0.6667, 0.3447], ["H", 0.6667, 0.1667, 0.3447], ["H", 0.8333, 0.5, 0.3447], ["H", 0.0, 0.8333, 0.3447], ["H", 1.0, 0.3333, 0.3447], ["Ga", 0.0017, 0.5, 0.9999], ["Ga", 0.1666, 0.8346, 0.999], ["Ga", 0.0016, 0.9979, 0.0019], ["Ga", 0.1675, 0.3381, 0.001], ["Ga", 0.3415, 0.6764, 0.9971], ["Ga", 0.3356, 0.1702, 0.9993], ["Ga", 0.5037, 0.5031, 0.0004], ["Ga", 0.6715, 0.8384, 0.0002], ["Ga", 0.5053, 0.0065, 0.0031], ["Ga", 0.6704, 0.3367, 0.0013], ["Ga", 0.8379, 0.6661, 0.9981], ["Ga", 0.8372, 0.1672, 0.001], ["N", 0.1716, 0.6687, 0.012], ["N", 0.3338, 0.0029, 0.0131], ["N", 0.1682, 0.1699, 0.0134], ["N", 0.3363, 0.5069, 0.0129], ["N", 0.5044, 0.837, 0.0144], ["N", 0.5015, 0.3353, 0.0141], ["N", 0.6716, 0.6699, 0.0124], ["N", 0.8363, 0.0012, 0.0149], ["N", 0.6737, 0.1721, 0.0148], ["N", 0.8385, 0.5034, 0.0143], ["N", 0.0008, 0.8309, 0.0145], ["N", 0.0026, 0.3352, 0.0146], ["Ga", 0.1677, 0.6669, 0.0549], ["Ga", 0.3324, 0.0003, 0.0557], ["Ga", 0.1669, 0.1672, 0.0558], ["Ga", 0.3338, 0.5018, 0.0554], ["Ga", 0.5002, 0.8328, 0.056], ["Ga", 0.5, 0.3334, 0.0559], ["Ga", 0.6682, 0.6674, 0.0552], ["Ga", 0.8334, 0.0001, 0.0564], ["Ga", 0.6684, 0.168, 0.0565], ["Ga", 0.8345, 0.5012, 0.0558], ["Ga", 0.9996, 0.832, 0.0559], ["Ga", 0.0002, 0.3337, 0.0562], ["N", 0.0, 0.5, 0.0697], ["N", 0.1667, 0.8333, 0.0697], ["N", 0.0, 0.0, 0.0697], ["N", 0.1667, 0.3333, 0.0697], ["N", 0.3333, 0.6667, 0.0697], ["N", 0.3333, 0.1667, 0.0697], ["N", 0.5, 0.5, 0.0697], ["N", 0.6667, 0.8333, 0.0697], ["N", 0.5, 0.0, 0.0697], ["N", 0.6667, 0.3333, 0.0697], ["N", 0.8333, 0.6667, 0.0697], ["N", 0.8333, 0.1667, 0.0697], ["Ga", 0.0, 0.5, 0.1118], ["Ga", 0.1667, 0.8333, 0.1118], ["Ga", 0.0, 0.0, 0.1118], ["Ga", 0.1667, 0.3333, 0.1118], ["Ga", 0.3333, 0.6667, 0.1118], ["Ga", 0.3333, 0.1667, 0.1118], ["Ga", 0.5, 0.5, 0.1118], ["Ga", 0.6667, 0.8333, 0.1118], ["Ga", 0.5, 0.0, 0.1118], ["Ga", 0.6667, 0.3333, 0.1118], ["Ga", 0.8333, 0.6667, 0.1118], ["Ga", 0.8333, 0.1667, 0.1118], ["N", 0.1667, 0.6667, 0.1256], ["N", 0.3333, 1.0, 0.1256], ["N", 0.1667, 0.1667, 0.1256], ["N", 0.3333, 0.5, 0.1256], ["N", 0.5, 0.8333, 0.1256], ["N", 0.5, 0.3333, 0.1256], ["N", 0.6667, 0.6667, 0.1256], ["N", 0.8333, 1.0, 0.1256], ["N", 0.6667, 0.1667, 0.1256], ["N", 0.8333, 0.5, 0.1256], ["N", 0.0, 0.8333, 0.1256], ["N", 1.0, 0.3333, 0.1256], ["Ga", 0.1667, 0.6667, 0.1678], ["Ga", 0.3333, 1.0, 0.1678], ["Ga", 0.1667, 0.1667, 0.1678], ["Ga", 0.3333, 0.5, 0.1678], ["Ga", 0.5, 0.8333, 0.1678], ["Ga", 0.5, 0.3333, 0.1678], ["Ga", 0.6667, 0.6667, 0.1678], ["Ga", 0.8333, 1.0, 0.1678], ["Ga", 0.6667, 0.1667, 0.1678], ["Ga", 0.8333, 0.5, 0.1678], ["Ga", 0.0, 0.8333, 0.1678], ["Ga", 1.0, 0.3333, 0.1678], ["N", 0.0, 0.5, 0.1815], ["N", 0.1667, 0.8333, 0.1815], ["N", 0.0, 0.0, 0.1815], ["N", 0.1667, 0.3333, 0.1815], ["N", 0.3333, 0.6667, 0.1815], ["N", 0.3333, 0.1667, 0.1815], ["N", 0.5, 0.5, 0.1815], ["N", 0.6667, 0.8333, 0.1815], ["N", 0.5, 0.0, 0.1815], ["N", 0.6667, 0.3333, 0.1815], ["N", 0.8333, 0.6667, 0.1815], ["N", 0.8333, 0.1667, 0.1815], ["Ga", 0.0, 0.5, 0.2237], ["Ga", 0.1667, 0.8333, 0.2237], ["Ga", 0.0, 0.0, 0.2237], ["Ga", 0.1667, 0.3333, 0.2237], ["Ga", 0.3333, 0.6667, 0.2237], ["Ga", 0.3333, 0.1667, 0.2237], ["Ga", 0.5, 0.5, 0.2237], ["Ga", 0.6667, 0.8333, 0.2237], ["Ga", 0.5, 0.0, 0.2237], ["Ga", 0.6667, 0.3333, 0.2237], ["Ga", 0.8333, 0.6667, 0.2237], ["Ga", 0.8333, 0.1667, 0.2237], ["N", 0.1667, 0.6667, 0.2375], ["N", 0.3333, 1.0, 0.2375], ["N", 0.1667, 0.1667, 0.2375], ["N", 0.3333, 0.5, 0.2375], ["N", 0.5, 0.8333, 0.2375], ["N", 0.5, 0.3333, 0.2375], ["N", 0.6667, 0.6667, 0.2375], ["N", 0.8333, 1.0, 0.2375], ["N", 0.6667, 0.1667, 0.2375], ["N", 0.8333, 0.5, 0.2375], ["N", 0.0, 0.8333, 0.2375], ["N", 1.0, 0.3333, 0.2375], ["H", 0.3333, 1.0, 0.2594], ["H", 0.1667, 0.1667, 0.2594], ["H", 0.3333, 0.5, 0.2594], ["H", 0.5, 0.8333, 0.2594], ["H", 0.6667, 0.6667, 0.2594], ["H", 0.6667, 0.1667, 0.2594], ["H", 0.8333, 0.5, 0.2594], ["H", 0.0, 0.8333, 0.2594], ["H", 1.0, 0.3333, 0.2594], ["Ta", 0.8918, 0.5601, 0.8189], ["O", 0.5101, 0.5487, 0.641], ["O", 0.2996, 0.7996, 0.7948], ["O", 0.0026, 0.0089, 0.6445], ["O", 0.1463, 0.8898, 0.9011], ["Ta", 0.4343, 0.3207, 0.7845], ["Ta", 0.7945, 0.4656, 0.9329], ["O", 0.9869, 0.4604, 0.9607], ["O", 0.1204, 0.0067, 0.8481], ["O", 0.7789, 0.3507, 0.8126], ["O", 0.9991, 0.1575, 0.919], ["O", 0.0952, 0.3327, 0.8377], ["Ta", 0.5949, 0.2069, 0.8172], ["O", 0.8849, 0.8533, 0.9144], ["O", 0.9452, 0.7333, 0.837], ["O", 0.2112, 0.5028, 0.7904], ["Ta", 0.0051, 0.2027, 0.7264], ["O", 0.3051, 0.2662, 0.6948], ["O", 0.292, 0.8161, 0.8572], ["O", 0.009, 0.6239, 0.7879], ["O", 0.4985, 0.7501, 0.8052], ["O", 0.7238, 0.5626, 0.8084], ["O", 0.2169, 0.9666, 0.6861], ["O", 0.682, 0.8734, 0.9604], ["O", 0.1214, 0.6374, 0.6875], ["Ta", 0.8365, 0.992, 0.6723], ["O", 0.6175, 0.1975, 0.8623], ["O", 0.4829, 0.4964, 0.9607], ["O", 0.1733, 0.3569, 0.9592], ["O", 0.0822, 0.893, 0.7904], ["O", 0.3108, 0.1655, 0.6405], ["Ta", 0.0144, 0.794, 0.9309], ["Ta", 0.6069, 0.6393, 0.8194], ["Ta", 0.6655, 0.6493, 0.6637], ["O", 0.8439, 0.1727, 0.8693], ["Ta", 0.6461, 0.0606, 0.8805], ["O", 0.282, 0.5046, 0.6923], ["Ta", 0.989, 0.3224, 0.9354], ["O", 0.8211, 0.8121, 0.6899], ["O", 0.4812, 0.9658, 0.9067], ["Er", 0.507, 0.36, 0.874], ["O", 0.4649, 0.5028, 0.7949], ["Er", 0.0984, 0.275, 0.7916], ["O", 0.9795, 0.9609, 0.9632], ["O", 0.4467, 0.3632, 0.7454], ["Er", 0.7406, 0.977, 0.7834], ["O", 0.528, 0.2102, 0.7795], ["O", 0.8733, 0.1622, 0.9621], ["Ta", 0.4627, 0.9943, 0.7286], ["Ta", 0.6287, 0.1211, 0.6651], ["Ta", 0.1933, 0.1088, 0.6715], ["O", 0.5343, 0.0285, 0.964], ["Ta", 0.8667, 0.9877, 0.9352], ["O", 0.5651, 0.5487, 0.6977], ["Ta", 0.3834, 0.4462, 0.7157], ["O", 0.3679, 0.1374, 0.8822], ["O", 0.999, 0.4766, 0.6426], ["O", 0.0475, 0.0486, 0.7401], ["O", 0.4718, 0.9943, 0.6441], ["Ta", 0.9959, 0.3557, 0.8653], ["O", 0.5034, 0.3133, 0.8268], ["Ta", 0.343, 0.6544, 0.7731], ["O", 0.3255, 0.1951, 0.9599], ["Ta", 0.9815, 0.9142, 0.8195], ["O", 0.8087, 0.1305, 0.6449], ["Ta", 0.1114, 0.4588, 0.6709], ["O", 0.5747, 0.9115, 0.8565], ["O", 0.2513, 0.2126, 0.7918], ["O", 0.8298, 0.0084, 0.7159], ["O", 0.5561, 0.5694, 0.8549], ["O", 0.7074, 0.8277, 0.6442], ["O", 0.9646, 0.6219, 0.9149], ["O", 0.6794, 0.3553, 0.9627], ["O", 0.1794, 0.3297, 0.741], ["O", 0.6611, 0.9789, 0.6813], ["O", 0.3, 0.9631, 0.7486], ["O", 0.5597, 0.9417, 0.7522], ["O", 0.3875, 0.7328, 0.9581], ["O", 0.8313, 0.3184, 0.9173], ["O", 0.0302, 0.1253, 0.6874], ["O", 0.6073, 0.0387, 0.8093], ["O", 0.5705, 0.1494, 0.7025], ["O", 0.3016, 0.6864, 0.6454], ["Ta", 0.3332, 0.3501, 0.9427], ["O", 0.77, 0.8237, 0.8196], ["O", 0.9068, 0.1838, 0.7613], ["Ta", 0.2474, 0.7955, 0.6691], ["O", 0.959, 0.494, 0.8516], ["O", 0.1474, 0.8225, 0.64], ["O", 0.7782, 0.824, 0.7603], ["O", 0.6686, 0.2818, 0.6439], ["O", 0.987, 0.3281, 0.6987], ["Ta", 0.14, 0.7911, 0.7627], ["Ta", 0.4226, 0.8763, 0.8265], ["O", 0.1547, 0.3513, 0.6448], ["O", 0.7882, 0.6155, 0.6437], ["O", 0.9522, 0.0607, 0.8062], ["Ta", 0.2524, 0.9708, 0.8669], ["O", 0.6681, 0.4469, 0.9061], ["O", 0.7076, 0.9846, 0.914], ["O", 0.3623, 0.368, 0.9045], ["O", 0.8479, 0.6455, 0.9584], ["O", 0.0027, 0.7748, 0.7364], ["O", 0.4172, 0.5973, 0.7435], ["Ta", 0.899, 0.8753, 0.7305], ["O", 0.3925, 0.0333, 0.8299], ["Ta", 0.5274, 0.8964, 0.9403], ["O", 0.39, 0.8617, 0.7004], ["O", 0.2184, 0.6845, 0.7481], ["O", 0.0958, 0.4131, 0.9009], ["O", 0.1443, 0.8284, 0.9601]]}, "definitions": "The barrier for holes is the channel's valence edge less the insulator's, and that for electrons is the insulator's conduction edge less the channel's. By our own rule, the glass's valence edge passes over one filled level for every 20 anions, which in oxides usually puts it 0.2 to 0.7 eV under the highest, and with nitrogen can put it further. Its conduction edge passes over up to as many empty levels that are spread over fewer than ten atoms.", "run_times": ["r²SCAN and HSE06 on the channel's crystal in our DFT code (4 atoms): 11 s on 16 vCPUs (Intel Xeon).", "melt, quench and vibrations of the glass with PET-MAD, 6 runs (102 atoms): 1,418 to 2,012 s each on 4 vCPUs (AMD EPYC).", "r²SCAN relaxation of the glass in our DFT code, 6 runs (102 atoms): 245 to 783 s each on 16 vCPUs (AMD EPYC, Intel Xeon).", "levels of the glass in our DFT code, once with HSE06 and twice with dielectric-dependent PBE0, 6 runs (102 atoms): 231 to 767 s each on 16 vCPUs (AMD EPYC, Intel Xeon).", "melt and quench of the insulator on the channel with PET-MAD, 10 runs (279 atoms): 890 to 1,611 s each on 16 vCPUs (AMD EPYC, Intel Xeon).", "r²SCAN relaxation of the stack in our DFT code, 10 runs (369 atoms): 392 to 779 s each on 16 vCPUs (AMD EPYC, Intel Xeon)."]}